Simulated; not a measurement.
{"formula": "La2TiIr4Ge3", "space_group": "P-4m2", "property": "Bader charges", "method": {"name": "r²SCAN, with Bader's analysis of the density", "program": "our DFT code", "known_error": "In our tests on over 100 crystals, our DFT code's and VASP's mean charges of an element differed by 0.01 e in the median, and by about 0.3 e at most, in perchlorates, where our DFT code's match a calculation with all the electrons."}, "notes": ["Sites are numbered by element in the order of the structure's list, and are given only where an element's atoms differ by 0.05 e or more.", "A Bader charge is not an oxidation state: in a salt it's usually smaller, and in an alloy it also counts how the atoms share the space.", "Our own script averages the atoms' charges, and gives any maximum of the density on a bond between two like atoms of a non-metal or metalloid to those atoms.", "Electrons between the atoms, as in an electride, count as an atom's unless the density has a maximum there.", "The values leave out spin–orbit coupling."], "values": {"mean_charges_e": {"La": 1.59, "Ti": 1.39, "Ir": -1.25, "Ge": 0.14}, "charges_of_unlike_sites_e": {"Ir1": -0.85, "Ir2": -0.87, "Ir3": -1.64, "Ge1": 0.01, "Ge2": 0.21}, "mean_basin_volumes_Å3": {"La": 20.3, "Ti": 10.7, "Ir": 22.8, "Ge": 15.2}}, "structure": {"cell": {"a": 4.194, "c": 10.692}, "sites": [["La", "2g", 0, 0.5, 0.2542], ["Ti", "1a", 0, 0, 0], ["Ir", "1c", 0.5, 0.5, 0.5], ["Ir", "1d", 0, 0, 0.5], ["Ir", "2g", 0, 0.5, 0.8619], ["Ge", "1b", 0.5, 0.5, 0], ["Ge", "2g", 0, 0.5, 0.6258]], "relaxed_in": "r²SCAN", "starting_structure": "a calculated one from the Alexandria database"}, "ground_state": {"method": "r²SCAN", "program": "our DFT code", "energy_above_hull_meV_per_atom": 8, "magnetic_order": "none"}, "run_times": {"this_property": ["Our DFT code, r²SCAN single point with Bader charges (10 atoms, 486 k-points): 54 s on 4 vCPUs (AMD EPYC)."]}}